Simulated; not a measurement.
{"formula": "Sn2MoF8", "space_group": "P-1", "property": "refractive index and optical absorption", "method": {"name": "r²SCAN+U+rVV10 by independent particles, moved to HSE06's gap, without excitons, local fields, phonons or spin–orbit coupling", "program": "dft", "known_error": "We have no test on magnets, and in our tests on 54 other crystals with direct gaps over 1.2 eV, it missed the refractive index measured below the gap by 3% on average."}, "notes": ["Those differ slightly, which adds to the error of any difference between the runs, and can by itself fail a check.", "In a magnet one shift for all transitions is crude, and those within an ion's own shell, which colour many such crystals, are missing. Local fields would lower the index and the absorption most for light polarised perpendicular to its layers. In our tests on four layered semiconductors, that index less the one within the layers was 0.2 to 0.6 too high, so a large birefringence may be half the real one, and a small one many times too small or of the wrong sign.", "Spin–orbit coupling, which is left out, may change the gap and this spectrum.", "The onsets share the error of HSE06's gap. In our one test on a magnet of a 4d or 5d metal HSE06's gap was about 2 eV wider than the measured one, and in 44 magnetic insulators of 3d metals it missed by 0.7 eV on average.", "Coordinates of k are in the reciprocal axes of the conventional cell.", "The remaining notes are on the crystal's structure and ground state.", "r²SCAN+U+rVV10 can choose the wrong magnetic order, or give one to a crystal that really has none.", "With a U, an order of the d orbitals can distort a crystal far more than it really does."], "caution": "The crystal's structure or ground state is in some doubt; see the notes after the results.", "values": {"refractive_index_at_long_wavelengths": 1.81, "electronic_permittivity": 3.27, "refractive_index_at_589_nm": 1.87, "refractive_index_at_589_nm_by_polarisation": {"at 45° from a": 1.79, "at 48° from b": 1.9, "at 5° from c": 1.93}, "birefringence_at_long_wavelengths": 0.111, "birefringence_at_589_nm": 0.144, "abbe_number": null, "onset_of_direct_absorption_at_1_per_μm_eV": 2.41, "onset_above_band_gap_eV": 0.2, "onset_of_direct_absorption_at_10_per_μm_eV": 4.66, "direct_absorption_at_589_nm_per_μm": 0, "efficiency_of_an_ideal_solar_cell_0.5_μm_thick_by_direct_absorption_percent": 9.8}, "structure": {"cell": {"a": 5.09, "b": 5.304, "c": 6.807, "alpha": 74.56, "beta": 70.3, "gamma": 87.02}, "sites": [["Sn", "2i", 0.3154, 0.3974, 0.3339], ["Mo", "1a", 0, 0, 0], ["F", "2i", 0.1085, 0.7044, 0.5095], ["F", "2i", 0.1707, 0.6501, 0.0801], ["F", "2i", 0.2403, 0.1407, 0.1182], ["F", "2i", 0.2859, 0.0992, 0.7183]], "relaxed_in": "r²SCAN+U+rVV10 (U = 2.7 eV on Mo)", "starting_structure": "a calculated one from the Alexandria database"}, "ground_state": {"method": "r²SCAN+U+rVV10", "program": "dft", "energy_above_hull_meV_per_atom": 75, "magnetic_order": "ferromagnetic", "kind_of_order_is_decided_in_this_method": false}, "notes_on_the_results": {"notes": ["Every transition is moved up by 0.37 eV, which makes the least direct gap 2.21 eV, as in HSE06. That is also its band gap.", "The transition across r²SCAN+U+rVV10's least direct gap, at the zone-boundary point k = (0.5, −0.5, 0), is forbidden or nearly so: its Kane energy 2|p|²/m is under 0.01 eV. The first transition at that point whose mean Kane energy is 1 eV or more lies 2.56 eV higher.", "Some polarisation reaches 1 per μm at 2.31 eV, and at 4.57 eV all of them do, a spread of 2.26 eV. The first polarisation lies at 37° from b and the last at 30° from a, 74° apart. In between, the strongest absorption falls back to 0.69 per μm, at 2.78 eV.", "Up to 9 eV, the mean ε₂, smoothed by 0.1 eV, has peaks of 0.20 at 3.0 eV, 0.30 at 3.9 eV and 4.1 at 6.4 eV.", "The mean index rises by 0.0275 from 656 to 486 nm, for an Abbe number of 31.7, which doesn't count, since the crystal absorbs at or near those wavelengths.", "Sunlight (AM1.5G) offers 10.5 mA/cm² above the band gap of 2.21 eV, of which a film 500 nm thick on a mirror, with no reflection at its front, absorbs 5.6. With only the radiative loss of a perfect absorber with that gap, a film's efficiency would be 9.8%.", "The remaining notes are on the crystal's structure and ground state.", "The crystal's relaxation began in space group C2/m with 11 atoms in the primitive cell, and didn't keep that symmetry.", "Started from a learned potential's guess instead, DFT relaxes the crystal into another form, with space group P-1 and 14.43 Å³ per atom, which is 14 meV per atom lower, and which the energy above the hull doesn't count.", "The magnetic order is undecided, since the lowest states are too close to rank with confidence.", "The gap depends on the order: in r²SCAN+U+rVV10 and on the same k-points, another state, with opposed spins and no net moment, has a gap that is 0.16 eV wider.", "The gap in r²SCAN+U+rVV10 may be too narrow, but a U on Mo or W can also open a gap in a crystal that is really a metal."]}, "run_times": {"this_property": ["HSE06 single point with band energies (11 atoms, 48 k-points, bands at 6 k-points, spin-polarised): 41 s on 16 vCPUs (AMD EPYC).", "PBEsol+U single point, 2 runs (11 atoms, 18 k-points, spin-polarised): 8 s each on 4 vCPUs (AMD EPYC).", "PBEsol+U search for the lowest filling of the orbitals (11 atoms, 18 k-points, spin-polarised, light settings): 42 s on 4 vCPUs (AMD EPYC).", "HSE06 single point with band energies (11 atoms, 48 k-points, bands at 6 k-points, spin-polarised): 2.8 min on 16 vCPUs (AMD EPYC).", "r²SCAN+U+rVV10 single point with independent-particle optics, 2 runs (11 atoms, 240 k-points, spin-polarised): 43 s (1 k-point for the optics, 22 empty bands) and 5.3 min (41 empty bands, k·p interpolation between the k-points) on 16 vCPUs (AMD EPYC).", "Together these used 2.6 vCPU-hours."]}}